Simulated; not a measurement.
{"formula": "KAu(SO4)2", "space_group": "C2/c", "property": "electronic permittivity and Born charges", "method": {"name": "HSE06 perturbation theory, with the ions held, on the structure from r²SCAN", "program": "dft", "known_error": "In our tests of HSE06 on 19 crystals without moments, the electronic permittivity was typically 2% from the measured one, and at worst 35% too low."}, "notes": ["The indices and the reflectance, at normal incidence, hold well below the gap and above the vibrations, and the polarisability is by Clausius and Mossotti's relation. A single permittivity is a mean over directions, and the single index and the reflectance follow from the mean electronic permittivity. The principal indices are listed lowest first, and the birefringence is their spread.", "Tensors have x along a and y in the plane of a and b, and a Born tensor is that of the atom at its site's listed position, with a row for each direction of the field. An element's sites are numbered in the structure's order.", "The structure's stability wasn't tested in HSE06.", "The values leave out spin–orbit coupling.", "The remaining notes are on the crystal's structure and ground state.", "In our tests on compounds of Rh, Ir, Pd, Pt or Au with oxygen or a halogen, the gap in r²SCAN was typically 30 to 50% narrower than HSE06's, which may itself be too wide."], "structure": {"cell": {"a": 11.157, "b": 7.267, "c": 9.462, "beta": 118.41}, "sites": [["K", "4e", 0, 0.4759, 0.25], ["Au", "4a", 0, 0, 0], ["S", "8f", 0.199, 0.0174, 0.861], ["O", "8f", 0.1142, 0.112, 0.2171], ["O", "8f", 0.1479, 0.2017, 0.8207], ["O", "8f", 0.1581, 0.4881, 0.5844], ["O", "8f", 0.1731, 0.064, 0.495]], "relaxed_in": "r²SCAN", "starting_structure": "a measured one from the Crystallography Open Database"}, "values": {"electronic_permittivity": 2.96, "refractive_index": 1.72, "principal_refractive_indices": [1.49, 1.753, 1.894], "birefringence": 0.404, "reflectance_below_the_gap": 0.07, "electronic_polarisability_Å3_per_formula_unit": 15.9, "electronic_permittivity_tensor": [[3.3, 0, -0.26], [0, 2.22, 0], [-0.26, 0, 3.36]], "born_charges_e": [{"site": "K", "mean": 1.35, "tensor": [[1.42, 0, 0.15], [0, 1.4, 0], [0.05, 0, 1.22]]}, {"site": "Au", "mean": 2.33, "tensor": [[2.88, -0.37, -0.23], [0.02, 0.89, 0.27], [-0.57, 0.83, 3.21]]}, {"site": "S", "mean": 3.73, "tensor": [[3.56, 0.83, -1.41], [-0.14, 2.65, -0.04], [0.21, 1.02, 4.97]]}, {"site": "O1", "mean": -1.47, "tensor": [[-0.55, 0.02, 0.11], [-0.01, -0.85, 0.14], [-0.52, 0.75, -3.02]]}, {"site": "O2", "mean": -1.17, "tensor": [[-0.87, -0.19, 0.17], [0.19, -1.49, 0.11], [-0.04, -0.14, -1.16]]}, {"site": "O3", "mean": -1.41, "tensor": [[-2.08, 0.03, -0.04], [-0.16, -0.8, -0.04], [-0.36, 0.02, -1.34]]}, {"site": "O4", "mean": -1.51, "tensor": [[-2.21, 0.34, 1.21], [0.09, -0.66, -0.2], [0.97, -0.24, -1.66]]}]}, "ground_state": {"method": "r²SCAN", "program": "dft", "energy_above_hull_meV_per_atom": 0, "magnetic_order": "none"}, "run_times": {"this_property": ["HSE06 single point (24 atoms, 16 k-points): 20 s on 16 vCPUs (Intel Xeon).", "HSE06 DFPT permittivity and Born charges with their ground state (24 atoms, 16 k-points, further k-points of its own for the field's response): 1.9 min on 16 vCPUs (Intel Xeon).", "Together these used 37 vCPU-minutes."]}}